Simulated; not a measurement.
{"property": "hyperfine couplings of a paramagnetic defect, as ESR and ENDOR would see them", "host": "rutile SnO₂", "formula": "SnO2", "defect": "Ru on a site of Sn", "symbol": "Ru_Sn", "charge": 1, "spin_S": "3/2", "method": "Every coupling is calculated by DFT, and not measured, in the plane-wave PAW program VASP 6.6.1 (a patched build), with the tensors as in Szász, Hornos, Marsman and Gali (Phys. Rev. B 88, 075202). Each is under its method's name: the screened hybrid HSE06; DD-PBE0, an unscreened hybrid with a share of 1/ε∞ = 0.243 of exact exchange (with ε∞ from r²SCAN in our DFT code); the meta-GGA r²SCAN; or the GGA PBEsol. With less exact exchange a trapped carrier tends to spread further. The cell has 120 sites, on r²SCAN's lattice from our DFT code, with the Γ point alone, a cutoff of 400 eV and the PAW files O, Ru_sv_GW and Sn_d_GW. The starting structure and the spin came from an earlier search over sites, shapes and spins, in r²SCAN and HSE06 in our DFT code. HSE06 relaxed it at that spin, aiming at forces under 0.05 eV/Å. Each method was then made self-consistent at that one structure and spin, from HSE06's orbitals. The contact term includes VASP's perturbative term for the core's polarisation at O and Ru, which VASP finds with a GGA's potential in every method. It leaves out the frozen core's polarisation at Sn. No zero-field splitting is given, since this method can't give one for spins on heavier atoms or on separate anions. The calculation is scalar-relativistic, with no spin–orbit coupling, and so has no g shift and no orbital term. It has no vibrations either. Nuclear spins, moments and abundances are from EasySpin's table, after Stone (IAEA INDC(NDS)-0658 and 0650).", "lab_check": "For transition-metal guests' own nuclei, the method missed its check against 28 measured couplings: HSE06's median error in a coupling's size was 39%, with 8 within 30%. DD-PBE0's was 39%, r²SCAN's 51% and PBEsol's 48%. Even the 16 d³ and d⁵ ions of V to Fe, which have little orbital moment, were all too small in size in HSE06, by 30 to 57%. The 5 d⁷ and d⁸ ions of Co, Ni and Cu, whose orbital term is left out, were all too large, by 15 to 216%. For nuclei other than transition-metal guests' own, the method passed its check against 73 measured couplings of 45 centres: HSE06's median error in a coupling's size was 7%, with 65 within 30%. DD-PBE0's was 7%, r²SCAN's 10% and PBEsol's 19%. HSE06's median error in 16 measured quadrupole couplings' sizes was 8%, and 58 of 71 centres had the point group of their source's model. Signs weren't checked, and many of the measured values were read from abstracts or from others' tables. Another 8 measured centres have no finished calculation.", "known_error": "In tests in HSE06 on a few centres, the largest coupling of the atom with the most spin changed by up to 7% in a cell twice as large (5 centres, in SiC, AlN, Si₃N₄ and HfO₂), by up to 3% with a higher cutoff and finer grids (9 centres), and by under 1% when relaxed further (10). In the first two of those tests, weaker couplings changed by up to 11% and 6%. All of those were at the Γ point. For five more centres in smaller cells of InGaZnO₄, In₂O₃ and ZnO, three of them at a mean-value point, the higher cutoff and finer grids changed none by over 4%. In narrower gaps the spin reaches further, and the errors are larger: for Se⁺ in Si, in PBEsol, 512 sites on a mesh changed the nearest Si's coupling by about 20%, and a weaker one by over a factor of two. Each PAW file was tested on a few small radicals or free ions, against all-electron X2C in PySCF in the same functional, with the coupling's operator by our own code. Each isotope below has VASP's error in a for the worst test with s-like spin, and for the worst with pure p or d spin, whose a comes from polarisation alone, where there was such a test. Those errors are percentages of the all-electron HSE06 value, and a positive one lies on the side away from zero. With p or d spin, much of r²SCAN's and PBEsol's difference from HSE06 in a is this error in the core's treatment, so b and the atoms' spins compare the functionals more fairly. The field gradients weren't tested in that way. Quadrupole couplings of B, Zn, Ga, Ge and In may be somewhat off. Searching 47 defects again, with three times the random moves, found a state that was over 0.1 eV lower at 5 of their 154 stable charges (3%), all in oxides.", "definitions": "Couplings are for H = S·A·I, with the state's whole spin S, and include the sign of the isotope's magnetic moment. The isotropic part a is the contact term. The axial part b is half of the dipolar principal value of largest size, so an axial tensor has a + 2b along its axis and a − b across it. At g = 2, 28.0 MHz splits a line by 1 mT. Vzz is the electric field gradient's principal value of largest size, and η is |Vxx − Vyy|/|Vzz|. In the methods other than HSE06, b and Vzz are from the principal values whose axes lie nearest to HSE06's. An atom's spin is the net spin, in electrons, of all the space that is nearer to it than to any other atom, so a vacancy's is shared among its neighbours. The parts by angular momentum are those within its PAW sphere, which misses much of a diffuse orbital and can take in some of a neighbour's. Places are in Å from the defect's middle. They and the axes are in the Cartesian frame of the primitive cell below. A small v is a vacancy.", "notes": ["Spin lies in the d shell of Ru. Except in high-spin d⁵ and octahedral d³, the missing orbital term can change its couplings by up to a factor of three, or even their sign.", "The quadrupole coupling of Ru may be somewhat off, through its PAW file."], "structure_in_HSE06": {"in_words": "One Ru lies on a 6-fold site of Sn, with 6 O at 1.95 to 1.98 Å.", "atoms_as_element_x_y_z_spin": ["Ru 0.00 0.00 0.00 2.17", "O -0.89 0.89 -1.49 0.13", "O 0.89 -0.89 -1.49 0.13", "O -0.89 0.89 1.49 0.13", "O 0.89 -0.89 1.50 0.13", "O -1.39 -1.40 0.00 0.09", "O 1.40 1.40 0.00 0.09"]}, "spin_on_all_atoms_by_element": {"HSE06": {"O": 0.79, "Ru": 2.17, "Sn": 0.04}, "DD-PBE0": {"O": 0.8, "Ru": 2.17, "Sn": 0.04}, "r²SCAN": {"O": 0.9, "Ru": 2.06, "Sn": 0.04}, "PBEsol": {"O": 1.05, "Ru": 1.89, "Sn": 0.06}}, "isotopes": {"¹⁰¹Ru": {"I": "5/2", "γ/2π_MHz/T": -2.195, "Q_barn": 0.46, "natural_abundance_percent": 17.06, "tests_on_radicals": {"with pure d spin": {"all_electron_a_in_HSE06_MHz": 149, "VASP's_error_percent": {"HSE06": 1, "r²SCAN": 4, "PBEsol": 0}}}}, "¹¹⁹Sn": {"I": "1/2", "γ/2π_MHz/T": -15.966, "natural_abundance_percent": 8.59, "tests_on_radicals": {"with s-like spin": {"all_electron_a_in_HSE06_MHz": -4108, "VASP's_error_percent": {"HSE06": -2, "r²SCAN": -3, "PBEsol": 4}}, "with pure p spin": {"all_electron_a_in_HSE06_MHz": -1134, "VASP's_error_percent": {"HSE06": -9, "r²SCAN": -22, "PBEsol": 8}}, "VASP's_error_in_b_in_HSE06_percent": 0}}, "¹⁷O": {"I": "5/2", "γ/2π_MHz/T": -5.774, "Q_barn": -0.0256, "natural_abundance_percent": 0.038, "tests_on_radicals": {"with s-like spin": {"all_electron_a_in_HSE06_MHz": -275, "VASP's_error_percent": {"HSE06": 3, "r²SCAN": 15, "PBEsol": 6}}, "with pure p spin": {"all_electron_a_in_HSE06_MHz": -58.8, "VASP's_error_percent": {"HSE06": 5, "r²SCAN": 69, "PBEsol": 19}}, "VASP's_error_in_b_in_HSE06_percent": 2}}}, "about_the_shells": "No symmetry was imposed on the runs. The approximate point group has those of the crystal's operations that keep the nearby atoms within 0.07 Å (0.2 Å in a flexible network, if its bonds match), and the main spins and their couplings within 15%, in HSE06 or on a mesh if one was run. Spins and tensors are averaged over it, since the supercell and its k-point often have less symmetry than the defect. Where they split like nuclei by more than that, the group found is too low. A shell is the nuclei of one element that lie about as far from the defect's middle and whose principal values match within about 5% of the largest, by symmetry or by chance. Its values are their mean, and its place, neighbours and axis are those of one of them. Only the defect's own atoms, those with the most spin and the most strongly coupled are given, and none that lies nearly as close to the defect's image in the next cell. The values are for one frozen structure, whose spin can be gathered on fewer atoms than ESR finds. A real centre that hops or tunnels between like distortions shows their average, and one on another of the host's sites may differ.", "approximate_point_group": "D2h", "shells": [{"nucleus": "¹⁰¹Ru", "count": 1, "role": "the defect's own and the one with the most spin in HSE06", "place_Å": "0.00 0.00 0.00", "neighbours": "6 O at 1.95 to 1.98 Å", "spin_on_each_atom": {"HSE06": 2.169, "DD-PBE0": 2.165, "r²SCAN": 2.059, "PBEsol": 1.891}, "spin_in_its_sphere_in_HSE06": {"s": 0.01, "p": 0.007, "d": 2.129}, "isotropic_a_MHz": {"HSE06": 66.9, "DD-PBE0": 69.0, "r²SCAN": 63.0, "PBEsol": 41.0}, "core's_part_of_a_in_HSE06_MHz": 21.1, "axial_b_MHz": {"HSE06": -1.48, "DD-PBE0": -1.48, "r²SCAN": -1.16, "PBEsol": -1.45}, "principal_values_in_HSE06_MHz": [68.5, 68.2, 63.9], "axis_of_b_in_HSE06": "0.71 -0.71 0.00", "quadrupole_coupling_eQVzz/h_MHz": {"HSE06": 49.3, "DD-PBE0": 49.2, "r²SCAN": 44.9, "PBEsol": 43.1}, "η_in_HSE06": 0.35}, {"nucleus": "¹¹⁹Sn", "count": 2, "place_Å": "0.00 0.00 3.20", "from_the_nearest_atom_with_the_most_spin_Å": 3.2, "neighbours": "6 O at 2.04 to 2.12 Å", "spin_on_each_atom": {"HSE06": 0.011, "DD-PBE0": 0.011, "r²SCAN": 0.013, "PBEsol": 0.016}, "spin_in_its_sphere_in_HSE06": {"s": 0.009, "p": 0.007, "d": 0.003, "f": 0.001}, "isotropic_a_MHz": {"HSE06": -131, "DD-PBE0": -131, "r²SCAN": -160, "PBEsol": -195}, "axial_b_MHz": {"HSE06": -6.03, "DD-PBE0": -6.06, "r²SCAN": -6.01, "PBEsol": -6.69}, "principal_values_in_HSE06_MHz": [-143, -125, -124], "axis_of_b_in_HSE06": "0.00 0.00 1.00"}, {"nucleus": "¹⁷O", "count": 4, "place_Å": "0.89 -0.89 1.50", "from_the_nearest_atom_with_the_most_spin_Å": 1.95, "neighbours": "1 Ru at 1.95 Å and 2 Sn at 2.11 to 2.13 Å", "spin_on_each_atom": {"HSE06": 0.129, "DD-PBE0": 0.129, "r²SCAN": 0.14, "PBEsol": 0.157}, "spin_in_its_sphere_in_HSE06": {"s": 0.002, "p": 0.09}, "isotropic_a_MHz": {"HSE06": -3.46, "DD-PBE0": -3.38, "r²SCAN": -6.44, "PBEsol": -2.03}, "core's_part_of_a_in_HSE06_MHz": 5.22, "axial_b_MHz": {"HSE06": -5.21, "DD-PBE0": -5.21, "r²SCAN": -5.15, "PBEsol": -5.36}, "principal_values_in_HSE06_MHz": [-13.9, 4.99, -1.49], "axis_of_b_in_HSE06": "0.71 0.71 0.00", "quadrupole_coupling_eQVzz/h_MHz": {"HSE06": 5.98, "DD-PBE0": 5.95, "r²SCAN": 5.7, "PBEsol": 5.61}, "η_in_HSE06": 0.46}, {"nucleus": "¹¹⁹Sn", "count": 4, "place_Å": "2.39 -2.39 1.59", "from_the_nearest_atom_with_the_most_spin_Å": 3.74, "neighbours": "6 O at 2.06 to 2.13 Å", "spin_on_each_atom": {"HSE06": 0.002, "DD-PBE0": 0.002, "r²SCAN": 0.002, "PBEsol": 0.003}, "spin_in_its_sphere_in_HSE06": {"s": 0.001, "p": 0.001, "d": 0.001, "f": 0.001}, "isotropic_a_MHz": {"HSE06": -9.29, "DD-PBE0": -9.4, "r²SCAN": -9.94, "PBEsol": -12.4}, "axial_b_MHz": {"HSE06": -1.29, "DD-PBE0": -1.3, "r²SCAN": -1.31, "PBEsol": -1.42}, "principal_values_in_HSE06_MHz": [-11.9, -8.11, -7.9], "axis_of_b_in_HSE06": "0.68 -0.68 0.26"}, {"nucleus": "¹⁷O", "count": 2, "place_Å": "1.40 1.40 0.00", "from_the_nearest_atom_with_the_most_spin_Å": 1.98, "neighbours": "1 Ru at 1.98 Å and 2 Sn at 2.11 Å", "spin_on_each_atom": {"HSE06": 0.092, "DD-PBE0": 0.092, "r²SCAN": 0.103, "PBEsol": 0.114}, "spin_in_its_sphere_in_HSE06": {"s": 0.001, "p": 0.063}, "isotropic_a_MHz": {"HSE06": -1.72, "DD-PBE0": -1.66, "r²SCAN": -4.13, "PBEsol": -0.63}, "core's_part_of_a_in_HSE06_MHz": 3.69, "axial_b_MHz": {"HSE06": -4.01, "DD-PBE0": -4.02, "r²SCAN": -4.14, "PBEsol": -4.34}, "principal_values_in_HSE06_MHz": [-9.75, 4.64, -0.06], "axis_of_b_in_HSE06": "0.71 -0.71 0.00", "quadrupole_coupling_eQVzz/h_MHz": {"HSE06": 6.48, "DD-PBE0": 6.45, "r²SCAN": 6.14, "PBEsol": 6.05}, "η_in_HSE06": 0.6}, {"nucleus": "¹⁷O", "count": 4, "place_Å": "1.44 1.45 3.19", "from_the_nearest_atom_with_the_most_spin_Å": 3.79, "neighbours": "3 Sn at 2.04 to 2.08 Å", "spin_on_each_atom": {"HSE06": 0.013, "DD-PBE0": 0.013, "r²SCAN": 0.016, "PBEsol": 0.021}, "spin_in_its_sphere_in_HSE06": {"s": 0.001, "p": 0.011}, "isotropic_a_MHz": {"HSE06": -2.39, "DD-PBE0": -2.41, "r²SCAN": -3.02, "PBEsol": -3.37}, "core's_part_of_a_in_HSE06_MHz": 0.58, "axial_b_MHz": {"HSE06": -0.58, "DD-PBE0": -0.58, "r²SCAN": -0.68, "PBEsol": -0.84}, "principal_values_in_HSE06_MHz": [-3.55, -1.99, -1.62], "axis_of_b_in_HSE06": "0.62 0.62 0.49", "quadrupole_coupling_eQVzz/h_MHz": {"HSE06": 6.74, "DD-PBE0": 6.72, "r²SCAN": 6.49, "PBEsol": 6.65}, "η_in_HSE06": 0.22}, {"nucleus": "¹⁷O", "count": 8, "place_Å": "0.92 3.83 -1.59", "from_the_nearest_atom_with_the_most_spin_Å": 4.25, "neighbours": "3 Sn at 2.06 to 2.07 Å", "spin_on_each_atom": {"HSE06": 0.003, "DD-PBE0": 0.003, "r²SCAN": 0.004, "PBEsol": 0.005}, "spin_in_its_sphere_in_HSE06": {"p": 0.003}, "isotropic_a_MHz": {"HSE06": -0.33, "DD-PBE0": -0.35, "r²SCAN": -0.49, "PBEsol": -0.49}, "core's_part_of_a_in_HSE06_MHz": 0.15, "axial_b_MHz": {"HSE06": -0.29, "DD-PBE0": -0.29, "r²SCAN": -0.34, "PBEsol": -0.36}, "principal_values_in_HSE06_MHz": [-0.92, -0.08, -0.01], "axis_of_b_in_HSE06": "0.13 0.94 -0.31", "quadrupole_coupling_eQVzz/h_MHz": {"HSE06": 6.66, "DD-PBE0": 6.65, "r²SCAN": 6.39, "PBEsol": 6.53}, "η_in_HSE06": 0.16}, {"nucleus": "¹⁷O", "count": 4, "place_Å": "1.47 -3.31 0.00", "from_the_nearest_atom_with_the_most_spin_Å": 3.62, "neighbours": "3 Sn at 2.05 to 2.07 Å", "spin_on_each_atom": {"HSE06": 0.001, "DD-PBE0": 0.001, "r²SCAN": 0.002, "PBEsol": 0.004}, "spin_in_its_sphere_in_HSE06": {"p": 0.001}, "isotropic_a_MHz": {"HSE06": -0.14, "DD-PBE0": -0.15, "r²SCAN": -0.2, "PBEsol": -0.23}, "core's_part_of_a_in_HSE06_MHz": 0.06, "axial_b_MHz": {"HSE06": -0.23, "DD-PBE0": -0.23, "r²SCAN": -0.24, "PBEsol": -0.3}, "principal_values_in_HSE06_MHz": [-0.59, 0.14, 0.04], "axis_of_b_in_HSE06": "-0.21 0.98 0.00", "quadrupole_coupling_eQVzz/h_MHz": {"HSE06": 6.75, "DD-PBE0": 6.73, "r²SCAN": 6.49, "PBEsol": 6.63}, "η_in_HSE06": 0.09}], "agreement_between_methods": {"about": "Each is against HSE06. The overlap is 1 − Σ|s − s′|/Σ(|s| + |s′|) over all atoms, and is 1 where their spins are the same. The counts and the mean are over the shells above that have a principal value of 5 MHz or more in HSE06, and the mean is of the changes' sizes, in the principal value whose axis lies nearest to that of HSE06's largest. DD-PBE0 has nearly HSE06's share of exact exchange in this host, so their agreement is little test.", "DD-PBE0": {"overlap_of_the_atoms'_spins": 1.0, "shells_with_the_same_sign_of_a": "5 of 5", "same_strongest_shell": true, "mean_change_in_the_largest_principal_value_percent": 1}, "r²SCAN": {"overlap_of_the_atoms'_spins": 0.96, "shells_with_the_same_sign_of_a": "5 of 5", "same_strongest_shell": true, "mean_change_in_the_largest_principal_value_percent": 16}, "PBEsol": {"overlap_of_the_atoms'_spins": 0.91, "shells_with_the_same_sign_of_a": "5 of 5", "same_strongest_shell": true, "mean_change_in_the_largest_principal_value_percent": 25}}, "host_crystal": {"space_group": "P4_2/mnm", "primitive_cell_Å": ["0.0000 0.0000 3.2007", "4.7596 0.0000 0.0000", "0.0000 4.7596 0.0000"], "supercell_matrix": [[-2, 2, -1], [2, -1, -2], [-2, -2, 1]], "nearest_image_Å": 12.4}, "run_times": ["a rough start in PBEsol or PBEsol+U, an HSE06 relaxation, and the couplings in HSE06 and then in the three other methods, in VASP (120 atoms): 4,954 s on 16 vCPUs (Intel Xeon)."]}